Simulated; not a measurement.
{"property": "migration barrier, by several methods", "host": "SiC", "host_structure": "3C", "defect": "interstitial K", "charge": 1, "unpaired_electrons": 2, "definition": "The highest point of the lowest path that was found on which the guest can travel without end in at least one direction, counted from the defect's lowest form (a form is a relaxed local minimum), at a fixed charge and spin. As for diffusion in equilibrium, the path needn't pass through that form, though a guest that starts there has to get out of it first. The guest may take a host atom's site while that atom stays beside it (within 3.3 Å for the lowest form, unless the path has a lower one, and about 4.7 Å on the way, or 0.3 Å more in the larger cell). It leaves out the energy to form the defect, and any trapping at others. That path is r²SCAN's, for travel in all three dimensions. Only this charge was tried. It needn't be the stable one at a given Fermi level.", "in_every_method": "The structures are r²SCAN's, in fixed supercells on the host's r²SCAN lattice, and the other methods' values are at those. A method shares the doubts of those that it builds on. There is no zero-point, thermal or spin–orbit term, and the two functionals have no added dispersion term. The number of unpaired electrons is held. A charged cell has a uniform background, and no correction, which would nearly cancel in a barrier.", "check_against_measurements": "Only the two functionals were set against measurements of anything like this defect. The search can miss a lower form or path, which no later method would mend, and a measured barrier can include trapping or be along a harder direction.", "methods": [{"method": "r²SCAN", "program": "dft", "how": "Plane-wave PAW DFT, on the host's r²SCAN lattice, with the supercell fixed and all atoms free. Forms were relaxed from many starts and joined by climbing-image elastic bands, in r²SCAN at 420 eV, in 128 sites with one mean-value k-point. The search then went on from its low forms and hops in 250 sites with one mean-value k-point. In all it took 176 relaxations and 141 bands in r²SCAN. r²SCAN's barrier is from single points on the deciding structures, at 520 eV with 2×2×2 k-points. Those runs were made earlier, and aren't among the times below.", "known_error": "It missed 10 loosely measured barriers of interstitials, most in nitrides, by 0.43 eV on average (at worst 1.15 too low).", "doubts": ["Some of these results are doubtful; see the notes after them."], "barrier_eV": 1.58, "notes_on_the_results": {"doubts": ["If the spin changes on the way, to 0 unpaired electrons, the barrier in r²SCAN could be as low as 1.42 eV. The crossing between the spins wasn't calculated.", "If the spin changes on the way, to 0 unpaired electrons, the barrier in HSE06 could be as low as 1.24 eV. The crossing between the spins wasn't calculated. That was in the earlier runs, in which HSE06 also relaxed the structures."]}}, {"method": "HSE06", "program": "dft", "how": "r²SCAN's value, plus the change from r²SCAN to HSE06 in self-consistent single points, in 128 sites at 520 eV with one mean-value k-point.", "known_error": "With its own structures it did about as well as r²SCAN on those.", "barrier_eV": 1.62}, {"method": "RPA+ on r²SCAN's orbitals", "program": "dft", "how": "r²SCAN's value, plus the change from r²SCAN to exact exchange with random-phase correlation and a local short-range correction, evaluated once on r²SCAN's orbitals. That is for the whole cell of 128 sites at 500 eV, without the cores' correlation, at the one k-point (½, ½, 0).", "known_error": "It wasn't checked on this sort of defect, and was no nearer than r²SCAN to other guests' measured barriers. Another k-point moved its change by up to 0.24 eV in a test with a small gap, and by 0.03 or less in four others.", "barrier_eV": 1.63, "each_run_with_its_scf": ["32.3 minutes on 32 vCPUs, with 30 GiB", "39.9 minutes on 32 vCPUs, with 30 GiB"]}, {"method": "RPA+ on HSE06's orbitals", "program": "dft", "how": "HSE06's value, plus the change from HSE06 to exact exchange with random-phase correlation and a local short-range correction, evaluated once on HSE06's orbitals. That is for the whole cell of 128 sites at 500 eV, without the cores' correlation, at the one k-point (½, ½, 0).", "known_error": "It wasn't checked on this sort of defect, and was no nearer than r²SCAN to other guests' measured barriers. Other k-points moved its change by up to 0.05 eV in five hops in Si and Ge.", "doubts": ["Some of these results are doubtful; see the notes after them."], "barrier_eV": 1.6, "each_run_with_its_scf": ["52.1 minutes on 60 vCPUs, with 49 GiB", "40.6 minutes on 60 vCPUs, with 49 GiB"], "notes_on_the_results": {"doubts": ["The program warned of gap_may_close, as given below."]}}, {"method": "CCSD(T) embedded in RPA+", "program": "dft", "how": "The value in RPA+ on HSE06's orbitals, plus the change when coupled cluster with singles, doubles and perturbative triples replaces it for 40 electrons on and around 1 K, 4 C and 4 Si, in the same cell and at the same k-point. It keeps about 8 to 11 virtual natural orbitals for each occupied one, with an MP2 correction for more. The rest of the crystal stays in RPA+.", "known_error": "It wasn't checked on this sort of defect, and was no nearer than r²SCAN to other guests' measured barriers. A larger region or more virtual orbitals moved it by up to 0.03 eV in five simple closed-shell hops.", "doubts": ["Some of these results are doubtful; see the notes after them."], "barrier_eV": 1.62, "each_run_with_its_scf_and_rpa": ["90.4 minutes on 60 vCPUs, with 53 GiB", "88.4 minutes on 60 vCPUs, with 53 GiB"], "notes_on_the_results": {"doubts": ["The region's orbitals weren't clearly set apart from the rest in both structures, so the two regions may not be alike.", "The program warned of embedding_orbital_count_uncertain and gap_may_close, as given below."]}}], "warnings_in_those_runs": {"gap_may_close": "In an SCF for embedding: The band gap may be spurious or overestimated because this calculation uses exact exchange with too few k-points.", "correlation_precision": "With these settings, the correlated method runs partly below double precision.", "embedding_orbital_count_uncertain": "The ccsd_t region doesn't have a well-defined number of occupied orbitals, so its energy can jump between runs."}, "structures": {"about": "r²SCAN's places in the smaller cell, in Å, of the atoms near the change, at the minimum and then at the saddle, where like atoms are paired by nearness. The saddle needn't lie beside the minimum, so the arrows needn't show a single hop, and an atom's periodic image may be nearer to the guest than the place that is shown. A star marks CCSD(T)'s region.", "unit_cell_ang": [[4.356, 0.0, 0.0], [0.0, 4.356, 0.0], [0.0, 0.0, 4.356]], "supercell_ang": [[0.0, 8.713, 8.713], [8.713, 0.0, 8.713], [8.713, 8.713, 0.0]], "atoms": ["K* 0.00 0.00 0.00 → 0.40 0.48 -0.34", "C* 1.09 1.17 1.17 → 0.74 0.81 1.79", "Si* 1.79 1.87 -0.41 → 2.04 2.12 -0.74", "Si* 1.79 -0.42 1.87 → 1.76 -0.57 1.94", "Si* -0.50 1.86 1.86 → -0.65 1.83 1.94", "C* 2.83 2.91 0.67 → 2.79 2.87 0.68", "C* 2.66 0.61 -1.53 → 2.73 0.63 -1.58", "C* 0.53 2.75 -1.53 → 0.56 2.80 -1.58", "Si* -1.27 -1.19 -1.19 → -1.15 -1.07 -1.00", "Si 1.66 1.74 3.94 → 1.59 1.66 3.82", "C 2.83 0.67 2.91 → 2.87 0.61 2.88", "C 0.59 2.90 2.90 → 0.53 2.95 2.88", "C 0.48 -1.70 -1.70 → 0.51 -1.65 -1.65", "C -1.76 0.56 -1.68 → -1.73 0.58 -1.65", "C -1.76 -1.68 0.56 → -1.68 -1.60 0.65", "Si 3.83 3.90 -0.48 → 3.86 3.94 -0.47", "Si 3.78 1.68 -2.66 → 3.83 1.71 -2.70", "Si 1.61 3.86 -2.66 → 1.63 3.91 -2.70", "C 0.53 -1.53 2.75 → 0.54 -1.66 2.85", "C -1.62 0.61 2.75 → -1.74 0.61 2.85", "Si -0.55 -0.47 3.88 → -0.54 -0.46 3.86", "Si 1.59 -0.50 -2.67 → 1.61 -0.50 -2.71", "Si -0.57 1.66 -2.66 → -0.58 1.69 -2.71", "Si 1.66 3.93 1.74 → 1.61 3.93 1.74", "Si 3.86 1.74 1.74 → 3.85 1.69 1.74", "C 4.87 2.77 -1.57 → 4.88 2.79 -1.56", "C 2.70 4.95 -1.57 → 2.71 4.96 -1.56", "Si -0.55 3.87 -0.47 → -0.55 3.88 -0.46", "Si 3.79 -0.47 -0.47 → 3.81 -0.47 -0.46", "C 2.66 -1.53 0.61 → 2.68 -1.55 0.61", "Si 1.59 -2.67 -0.49 → 1.60 -2.68 -0.49", "C 2.69 2.77 -3.75 → 2.71 2.79 -3.76", "C -1.62 2.75 0.61 → -1.63 2.75 0.61", "C 0.54 0.62 4.96 → 0.53 0.61 4.97", "Si -0.57 -2.67 1.67 → -0.54 -2.68 1.71", "Si -2.74 1.66 -0.49 → -2.76 1.68 -0.49", "Si -2.74 -0.49 1.67 → -2.75 -0.46 1.71"]}, "run_times": ["r²SCAN single point, in the DFT code, 3 runs (129 atoms): 17 to 19 s each on 16 vCPUs (AMD EPYC).", "HSE06 single point, in the DFT code, 2 runs (129 atoms): 91 to 95 s each on 16 vCPUs (AMD EPYC).", "RPA+ single point on r²SCAN's orbitals, in the DFT code, 2 runs (129 atoms): 1,940 to 2,392 s each on 32 vCPUs (AMD EPYC, Intel Xeon).", "RPA+ single point on HSE06's orbitals, in the DFT code, with no result, 2 runs (129 atoms): 757 to 995 s each on 32 vCPUs (AMD EPYC).", "RPA+ single point on HSE06's orbitals, in the DFT code, 2 runs (129 atoms): 2,437 to 3,129 s each on 60 vCPUs (Intel Xeon).", "CCSD(T) within RPA+ single point on HSE06's orbitals, in the DFT code, with no result, 2 runs (129 atoms): 1,000 to 1,038 s each on 32 vCPUs (AMD EPYC).", "CCSD(T) within RPA+ single point on HSE06's orbitals, in the DFT code, 2 runs (129 atoms): 5,304 to 5,426 s each on 60 vCPUs (Intel Xeon)."]}